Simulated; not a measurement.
{"formula": "Ga3AsTeSe2", "space_group": "Cm", "property": "Pockels effect", "method": {"name": "r²SCAN perturbation theory for χ⁽²⁾, the Raman tensors and the Born charges, and r²SCAN+rVV10 finite displacements for the vibrations at Γ, in a clamped cell at 0 K and at low optical frequency", "program": "The DFT code, with our own scripts for combining those by Veithen, Gonze and Ghosez's formula", "known_error": "The error of these figures isn't known, since our tests against measurement counted no such run."}, "notes": ["The values leave out spin–orbit coupling."], "caution": "Some of these results are doubtful; see the notes after them.", "values": {"largest_r_pm_per_V": null, "largest_n3r_pm_per_V": null, "largest_n3r_over_the_permittivity_along_the_field_pm_per_V": null}, "structure": {"cell": {"a": 13.237, "b": 3.976, "c": 6.844, "beta": 98.49}, "sites": [["Ga", "2a", 0, 0, 0], ["Ga", "2a", 0.2351, 0, 0.7787], ["Ga", "2a", 0.4878, 0, 0.5057], ["As", "2a", 0.4241, 0, 0.8233], ["Te", "2a", 0.6863, 0, 0.53], ["Se", "2a", 0.1786, 0, 0.0853], ["Se", "2a", 0.9208, 0, 0.3093]], "relaxed_in": "r²SCAN+rVV10", "starting_structure": "a calculated one, made by putting other elements into a structure from the Materials Project or the Crystallography Open Database and relaxing it with the learned potential PET-OMat"}, "ground_state": {"method": "r²SCAN+rVV10", "program": "dft", "energy_above_hull_meV_per_atom": 27, "magnetic_order": "none"}, "notes_on_the_results": {"notes": ["This run failed a check, so its figures are only in these notes, as calculated, and aren't given as values. In r²SCAN+rVV10 the least direct gap is only 0.45 eV, under our limit of 0.7 eV, below which a response of third order depends strongly on the gap, and may not be converged.", "The electrons' response keeps r²SCAN's own gap, which is about 0.5 eV on its k-mesh, though a mesh can miss the band edges. The cell is clamped, as above its acoustic resonances, so the part that a piezoelectric strain adds is left out.", "r in pm/V, with its electrons' and its ions' parts in brackets, and x along a, y along b and z normal to both: r₃₁ = +3.32 (+3.41, −0.08), r₄₂ = +3.22 (+2.92, +0.30), r₅₃ = +3.05 (+3.48, −0.43), r₂₃ = +2.88 (+2.80, +0.08), r₁₁ = −2.24 (−2.86, +0.62), r₂₁ = +2.02 (+1.49, +0.52), and the other independent entries are smaller.", "The largest coefficient for any polarisation of the light and direction of the field is 5.06 pm/V, for light polarised at θ = 32° from z and φ = 180° from x, and a field at θ = 39° from z and φ = 180° from x. The clamped permittivity along that field is 11.5.", "Of that coefficient, taken as positive, the electrons give +5.90 pm/V and the ions −0.84. The ions' largest parts come from the vibrations at 203 cm⁻¹ (−0.54 pm/V, with its kinetic energy 60% on Ga and 39% on Se), 141 cm⁻¹ (+0.51 pm/V, with 39% on Se, 32% on Te and 28% on Ga) and 113 cm⁻¹ (−0.35 pm/V, with 53% on Se and 32% on Ga).", "The electrons' refractive index n at low frequency is 2.936 for light polarised at θ = 58° from z and φ = 0° from x; 3.009 at θ = 32° from z and φ = 180° from x; 3.036 along b (x lies along a, and z is normal to a and b). A field E changes the refractive index n by −n³rE/2.", "The product n³r reaches 138 pm/V, for about the same light and field as r.", "The ratio of n³r to the clamped permittivity along the field reaches 12.0 pm/V, for about the same light and field as r.", "The remaining notes are on the crystal's structure and ground state.", "In r²SCAN+rVV10, a gap as narrow as this crystal's is often half the real one, or less."]}, "run_times": {"this_property": ["r²SCAN DFPT Raman tensors and χ⁽²⁾ with their ground state (7 atoms, 144 k-points, 726-point k-mesh for the density and further k-points of its own for the field's response): 29 min on 16 vCPUs (Intel Xeon).", "r²SCAN+rVV10 finite-difference Γ-point phonons with their ground state (7 atoms, 240 k-points): 11 s on one H100 GPU.", "r²SCAN DFPT permittivity and Born charges with their ground state (7 atoms, 240 k-points, further k-points of its own for the field's response): 51 s on 16 vCPUs (AMD EPYC).", "Together these used 8.0 vCPU-hours and 11 s of an H100."]}}